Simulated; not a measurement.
{"formula": "BaPdAu", "space_group": "P-6m2", "property": "orbital make-up of the electronic states", "method": {"name": "r²SCAN, with Löwdin's projections of the states", "program": "our DFT code", "known_error": "In our tests on 61 crystals, our DFT code and VASP agreed within 0.05 eV on a centre and 1 point on a share nine times in ten, but another choice of orbitals often changes a share by 10 to 60% of itself, and typically moves a centre by 0.1 eV, or by 0.3 for an early metal's d and 0.7 for a metal's p."}, "notes": ["Our DFT code projects the states on free atoms' orbitals, made orthogonal by Löwdin's method, and our own script averages over energy, so counts and shares are approximate.", "A shell's centre is the mean energy of the middle 80% of its filled states, over all its element's atoms, and its marks are the means around their 10% and 90% points. Its count includes its share of the bonds, so a formally empty shell has one too.", "Energies are from the Fermi level, and states are counted down to −12 eV, or −17 for Ba 5p. A shell may have gaps between its marks, so its centre is a mean and needn't be a level. Weight in a distant band can pull a mark far out, and the centre too.", "Densities of states are of both spins, and are converged to about 5%, except beside narrow peaks and in dips. Those at the Fermi level are averaged over about 0.1 eV, so beside a steep edge they take in its tail.", "The rest of the states lies in shells that aren't named, such as most elements' outer s, or in no orbital, as between the atoms. Most metals' empty p shells aren't projected on, so their neighbours' counts and shares take in part of that weight.", "The empty d shell of Ba is projected on for the shares, and not for the counts.", "The d shell of Ba is wide enough to take in part of the neighbours' states, so its weight at the Fermi level can be too high.", "These states are calculated without spin–orbit coupling, which would split Au 5d and Ba 5p."], "structure": {"cell": {"a": 4.659, "c": 4.355}, "sites": [["Ba", "1a", 0, 0, 0], ["Pd", "1d", "1/3", "2/3", 0.5], ["Au", "1f", "2/3", "1/3", 0.5]], "relaxed_in": "r²SCAN", "starting_structure": "a calculated one from the Alexandria database"}, "values": {"filled_shells": {"Ba 5p": {"electrons_per_atom": 6.0, "centre_eV": -13.57, "lower_mark_eV": -13.7, "upper_mark_eV": -13.3}, "Pd 4d": {"electrons_per_atom": 9.6, "centre_eV": -2.18, "lower_mark_eV": -4.2, "upper_mark_eV": -1.4}, "Au 5d": {"electrons_per_atom": 9.8, "centre_eV": -4.38, "lower_mark_eV": -4.9, "upper_mark_eV": -2.7}}, "states_at_the_fermi_level_per_eV_per_atom": 0.34, "mean_states_per_eV_per_atom_in_ranges_from_the_fermi_level": {"−1.5 to 0 eV": 0.46, "−0.3 to 0 eV": 0.36, "0 to 0.3 eV": 0.34, "0 to 1.5 eV": 0.45}, "shares_at_the_fermi_level_percent": {"Ba 5d": 31, "Pd 4d": 23, "Au 5d": 9, "the rest": 37}, "states_at_the_fermi_level_per_eV_per_atom_of_its_element": {"Ba 5d": 0.32, "Pd 4d": 0.23, "Au 5d": 0.095}}, "ground_state": {"method": "r²SCAN", "program": "our DFT code", "energy_above_hull_meV_per_atom": 47, "magnetic_order": "none"}, "notes_on_the_results": {"notes": ["Within 1.5 eV of the Fermi level the density of states, per eV and atom and averaged over about 0.1 eV, is highest (1.55) at the lower end of that range. Within 1.5 eV of the Fermi level it is lowest (0.14) at −0.90 eV."]}, "run_times": {"this_property": ["Our DFT code, r²SCAN single point with density of states, 2 runs (3 atoms, 648 k-points, 3,840-point k-mesh for the density of states): 24 to 26 s each on 4 vCPUs (AMD EPYC).", "Of these, the runs added for the analysis of the shells (methods run: r²SCAN) used 1.7 vCPU-minutes.", "Of these, the runs added for the analysis of the Fermi level (methods run: r²SCAN) used 96 vCPU-seconds.", "A calculation may also rest on runs that weren't added for it."]}}